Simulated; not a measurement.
{"series": "Loss of H from MoHₙ as a radical, in the gas", "what_changes": "the number of ligands, n", "about": "These values are gathered from the members' own records, and the series may have further members that aren't given here. A pair of members is compared in the methods that have both. The methods disagree on it if two put it in opposite orders, each by more than any stated margin, and it's otherwise too close to tell if one is within that margin. Signs are counted likewise. A percentage is null where the mean size is within the margin. Agreement between methods doesn't show that they're right.", "quantities": [{"quantity": "the reaction's enthalpy at 298 K, in kJ/mol", "methods_and_checks": ["Single points, in Gaussian bases, on PBE0-D3(BJ) structures, with shared vibrational and spin–orbit terms. CCSD(T) is in a triple-zeta basis, with MP2's correction to quadruple zeta. A member may never have been made. The check that follows covers only the members that are marked as within it. On 30 measured transition metals' bond enthalpies (nearly all to F, Cl or methyl, and none of them to Zr or Hf), ωB97M-V is off by a mean of 18 kJ/mol (4.8%), and passes the marks that were set beforehand."], "members": [{"member": "MoH6", "ωB97M-V": 253.9, "PBE0-D3(BJ)": 249.1, "r²SCAN-D4": 253.8, "ωB97M(2)": 263.5, "CCSD(T)": 263.9}, {"member": "MoH5", "ωB97M-V": 207.0, "PBE0-D3(BJ)": 202.9, "r²SCAN-D4": 208.7, "ωB97M(2)": 215.3, "CCSD(T)": 217.5}, {"member": "MoH4", "ωB97M-V": 243.3, "PBE0-D3(BJ)": 233.8, "r²SCAN-D4": 247.3, "ωB97M(2)": 241.4, "CCSD(T)": 243.9}], "agreement": {"margin": 4.0, "all methods": {"on_each_member's_sign": {"agree": 3, "disagree": 0}, "on_each_pair's_order": {"agree": 3, "disagree": 0}}, "PBE0-D3(BJ) against ωB97M-V": {"on_each_member's_sign": {"agree": 3, "disagree": 0}, "on_each_pair's_order": {"agree": 3, "disagree": 0}, "mean_difference": -6.13, "mean_absolute_difference_as_percent_of_the_mean_size": 2.6, "mean_absolute_difference_in_changes_between_members_as_percent_of_their_mean_size": 11.5}, "r²SCAN-D4 against ωB97M-V": {"on_each_member's_sign": {"agree": 3, "disagree": 0}, "on_each_pair's_order": {"agree": 3, "disagree": 0}, "mean_difference": 1.87, "mean_absolute_difference_as_percent_of_the_mean_size": 0.8, "mean_absolute_difference_in_changes_between_members_as_percent_of_their_mean_size": 8.7}, "ωB97M(2) against ωB97M-V": {"on_each_member's_sign": {"agree": 3, "disagree": 0}, "on_each_pair's_order": {"agree": 3, "disagree": 0}, "mean_difference": 5.33, "mean_absolute_difference_as_percent_of_the_mean_size": 2.8, "mean_absolute_difference_in_changes_between_members_as_percent_of_their_mean_size": 24.5}, "CCSD(T) against ωB97M-V": {"on_each_member's_sign": {"agree": 3, "disagree": 0}, "on_each_pair's_order": {"agree": 3, "disagree": 0}, "mean_difference": 7.03, "mean_absolute_difference_as_percent_of_the_mean_size": 3.0, "mean_absolute_difference_in_changes_between_members_as_percent_of_their_mean_size": 21.1}}}, {"quantity": "the length of the bond that breaks, in Å", "methods_and_checks": ["Relaxed in PBE0-D3(BJ), in the DFT code. On 33 measured gas-phase bond lengths, PBE0-D3(BJ) is off by a mean of 0.009 Å (0.5%), and passes the marks that were set beforehand."], "members": [{"member": "MoH6", "PBE0-D3(BJ)": 1.681}, {"member": "MoH5", "PBE0-D3(BJ)": 1.702}, {"member": "MoH4", "PBE0-D3(BJ)": 1.687}]}]}